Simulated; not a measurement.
{"formula": "CaSc2S4", "space_group": "Pnma", "property": "point defect", "of": {"defect": "interstitial Sc"}, "method": {"name": "DD-RSH-CAM supercell at one k-point, with the atoms held where r²SCAN left them after a search in PBEsol, and corrected for its size", "program": "VASP 6.6.1, with our DFT code for the band gap and the permittivities, and pydefect 0.10.1 for the correction"}, "notes": ["Charges from +3 to −1 were calculated, in a supercell of 84 atoms whose images lie 11.2 Å apart. There, at one mean-value k-point, away from Γ, VASP relaxed 14 defect structures with PBEsol, and then, with r²SCAN, the best at each charge that the defect held. A relaxation stops, often at its first step in the second functional, once it is predicted to gain under 4 meV more in the first or 8 meV in the second, and that gain is counted. One that runs out of steps may have up to 50 meV left. The size correction (after Kumagai and Oba) uses a static permittivity of 17.9 to 20.0 by axis.", "VASP then ran DD-RSH-CAM on six of the defect's structures and on the perfect cell, with the atoms held. Those are the states that were stable in r²SCAN or might become so, with any other spin that lay lowest in PBEsol but that neither of the two could hold, and the hybrid hasn't tested any other charge. The valence-band top is the perfect cell's highest level, moved by r²SCAN's step from its k-point to the true top, and the gap of 2.7 eV is DD-RSH-CAM's by our DFT code. DD-RSH-CAM's share of exact exchange falls from 100% at short range to 15% at long range, which is the inverse of the crystal's electronic permittivity, and is half way between at 0.4 Å.", "Only its likeliest places were calculated, so a lower one may have been missed.", "The remaining notes are on the crystal's structure and ground state.", "The gap in r²SCAN is typically 20 to 30% too narrow, by our tests."], "caution": "Some of these results are doubtful; see the notes after them.", "values": {"stable_charges": null, "transition_levels": null}, "structure": {"cell": {"a": 11.541, "b": 3.735, "c": 13.491}, "sites": [["Ca", "4c", 0.2399, 0.25, 0.1668], ["Sc", "4c", 0.0574, 0.25, 0.3879], ["Sc", "4c", 0.0857, 0.25, 0.9033], ["S", "4c", 0.0916, 0.25, 0.5748], ["S", "4c", 0.298, 0.25, 0.831], ["S", "4c", 0.3747, 0.25, 0.533], ["S", "4c", 0.4668, 0.25, 0.285]], "relaxed_in": "r²SCAN", "starting_structure": "a measured one from the Crystallography Open Database"}, "ground_state": {"method": "r²SCAN", "program": "our DFT code", "energy_above_hull_meV_per_atom": 0, "magnetic_order": "none"}, "notes_on_the_results": {"notes": ["Its levels in DD-RSH-CAM aren't settled, since at a charge of 0 a carrier has a wide orbital, which in so small a cell gains up to 0.2 eV too much by exchange with itself.", "Counting from the valence-band top, the study from r²SCAN's energies, in HSE06's gap of 2.3 eV, has (+3/+2) at 1.53 eV; (+2/+1) at 1.87 eV; (+1/0) not settled. That puts (+3/+2) 0.74 eV and (+2/+1) 0.40 eV below HSE06's conduction-band bottom.", "These further numbers aren't settled. By DD-RSH-CAM's own states, at +3, +2, +1 and 0, (+3/+2) lies 0.79 eV below the conduction-band bottom, (+2/+1) lies 0.30 eV below the conduction-band bottom and (+1/0) lies 0.04 eV below the conduction-band bottom. The energy of so spread an electron depends on the cell. At its one k-point, the perfect crystal's lowest empty level lies 0.36 eV above the conduction-band bottom, and the electron gains up to 0.22 eV by exchange with itself."], "on_the_method": {"known_error": "This sort of defect wasn't checked systematically, but donors' levels deeper than 0.1 eV were 0.4 eV from measured ones on average, and anion vacancies' 0.2 eV."}}, "run_times": {"this_property": ["Our DFT code, r²SCAN DFPT permittivity and Born charges with their ground state (28 atoms, 24 k-points, further k-points of its own for the field's response): 79 s on 16 vCPUs (AMD EPYC).", "Our DFT code, RPA@r²SCAN dielectric matrix at one q-point with its ground state (28 atoms, 3 k-points, 2,426 empty bands, 100 eV screening cutoff): 5.0 min on 16 vCPUs (Intel Xeon).", "Our DFT code, DD-RSH-CAM single point (28 atoms, 24 k-points): 3.1 min on 32 vCPUs (AMD EPYC).", "Our DFT code, DD-RSH-CAM's screened stand-in single point with band energies (28 atoms, 24 k-points, bands at 2 k-points): 4.2 min on 32 vCPUs (AMD EPYC).", "Our DFT code, r²SCAN single point (28 atoms, 20 k-points): 19 s on 4 vCPUs (Intel Xeon 6975P-C).", "Our DFT code, HSE06 single point with band energies (28 atoms, 24 k-points, bands at 2 k-points): 3.5 min on 32 vCPUs (AMD EPYC).", "Our DFT code, r²SCAN single point with band energies (28 atoms, 48 k-points, bands at 4 k-points): 11 s on 16 vCPUs (AMD EPYC).", "Our DFT code, r²SCAN DFPT Γ-point phonons, permittivity and Born charges with their ground state (28 atoms, 24 k-points, further k-points of its own for the field's response): 3.0 min on 16 vCPUs (AMD EPYC).", "pydefect, finite-size charge corrections, 27 runs: 2 to 6 s each on 4 vCPUs, summing to 70 s.", "Its runs, timed or not, include those on the perfect crystal, and the semilocal search for the defect's structures."]}}